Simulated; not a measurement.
{"film": "densified amorphous SiO₂", "guest": "Rh", "method": "Plane-wave PAW DFT in our DFT code, at Γ, in fixed periodic cells with one added atom of the guest. Many starts were proposed by a learned potential, and r²SCAN found every structure here, with a cutoff of 330 eV, coarse grids and a held total spin. Energies are single points at those structures, with a free spin and the program's search for lower electronic states, in r²SCAN, r²SCAN+rVV10 and PBEsol at 570 eV, and in HSE06 and DD-PBE0 at 510 eV. (The cutoffs are smooth, and the program's warnings quote their upper ends, 10% higher.) Another method may prefer another site, spin or path than r²SCAN's. DD-PBE0 is PBE0 with 1/ε∞ of exact exchange, here 0.43. A full shell with a wide gap was tested for a magnetic state only in r²SCAN. There is no spin–orbit coupling, and no thermal or zero-point term. A cell's highest filled and lowest empty Kohn–Sham levels are given where they lie at the guest, shifted for its images, which can put them outside the gap.", "cells": "The film is modelled by 5 periodic cells, with no surface, which were chosen from 12 for a low energy and a wide gap. Each was built from chosen groups, with no dangling bond, by Wooten, Winer and Weaire's bond switching on our own rough springs, at a chosen 2.7 g/cm³, so its chemistry is assumed, and a deposited film has more defects. The learned potential PET-MAD-S 1.6 then relaxed each, with or without a brief anneal, and kept whichever of 40 or more local disturbances lowered it, and r²SCAN+rVV10 relaxed it to zero stress. This record uses 2 of them.", "check_against_measurements": "We found no measured energy of solution or charge level to check these against. Ten ions' bonds in silica, two silicate glasses and As₂Se₃ were a mean of 3.7% from those in X-ray absorption, and mostly too long, which missed our mark of 3%. The measured ions have compensating charges nearby, which these lack, and six are in a glass of another composition.", "known_errors": "Cells scatter by a median 0.14 eV, and in 10 trials another seed's first search moved the stablest energy by a mean of 0.15 eV (each about 6% of a typical one), and at worst by 0.65 eV. In cells four times as large, 9 energies at charge +1 moved by a mean of 0.02 eV (about 1%), 16 at +2 by 0.10 eV (2%), and 10 at higher charges by 0.25 eV (5%), and at worst by 0.53 eV. About a tenth of charged sites have a potential that is centred away from the guest, and can be further off. VASP's r²SCAN, at the same structures, differed from 21 energies of solution by a mean of 0.04 eV (1.5%). A search twice as hard found a site over 0.1 eV lower for 16 of 81 charges, and ended that much higher for 3. Real films have rarer and deeper sites, and other defects, than a few small cells do, and their density may differ.", "film_alone": {"atoms_in_a_cell": {"Si": 40, "O": 80}, "density_g_per_cm3": 2.57, "r²SCAN_permittivity_at_Γ_as_a_median_of_three_cells": {"static": 4.32, "optical": 2.33}, "gap_at_Γ_eV": {"r²SCAN": 6.37, "r²SCAN+rVV10": 6.26, "PBEsol": 5.62, "HSE06": 7.54, "DD-PBE0": 10.23}}, "definitions": "An energy of solution is that of moving one atom from its own crystal (fcc Rh, relaxed in each semilocal method on a dense mesh), or from the vacuum, to the lowest site found in a cell. Any electrons go to or from the middle of that method's gap. A real contact sets another Fermi level, and each eV higher adds the charge × 1 eV, so a negative energy needn't mean that the metal dissolves. A charge is the whole cell's, and needn't be the guest's oxidation state. Its images are corrected by Kumagai and Oba's scheme. Charges from −1 to +3 were tried. A learned potential relaxed over 100 starts in a cell, in its voids and its bonds, and at each charge r²SCAN relaxed the lowest few and some others. In cell 2 r²SCAN also started from low sites found there for Tl. The guest replaces no atom, so a slow reaction with the film could end lower. A charge has values only if r²SCAN leaves no loose electron, hole or spin in the film in at least half of the cells, though the film's own bonds may take up or give a pair of electrons. A level under 0 or over the gap lies in a band. Two of the film's atoms count as bonded up to 0.33 Å over their covalent radii's sum, unless both are Si, Ge, B or P and they share two or more N, O or C neighbours. A bond is listed as broken or made only if their distance also changes by over 0.5 Å, and a metal's contacts with metals, Si or Ge aren't listed.", "stablest_charge_at_mid-gap": {"r²SCAN": "+1", "r²SCAN+rVV10": "+1", "PBEsol": "0", "HSE06": "+1", "DD-PBE0": "+1"}, "its_mean_energy_of_solution_eV": {"from_its_crystal": {"r²SCAN": 3.4, "r²SCAN+rVV10": 3.34, "PBEsol": 4.24}, "from_the_free_atom": {"r²SCAN": -2.0, "r²SCAN+rVV10": -2.45, "PBEsol": -2.44, "HSE06": -1.74, "DD-PBE0": -2.09}}, "references'_moments_μB": {"the_free_atom": 3.0}, "mean_charge_levels_over_the_valence_edge_eV": {"r²SCAN": {"+3/+2": -0.75, "+2/+1": 1.11, "+1/0": 3.51, "0/−1": 4.58}, "r²SCAN+rVV10": {"+3/+2": -0.72, "+2/+1": 1.12, "+1/0": 3.52, "0/−1": 4.55}, "PBEsol": {"+3/+2": -0.38, "+2/+1": 1.12, "+1/0": 2.6, "0/−1": 3.73}, "HSE06": {"+3/+2": -0.14, "+2/+1": 1.88, "+1/0": 4.53, "0/−1": 5.55}, "DD-PBE0": {"+3/+2": 0.96, "+2/+1": 3.27, "+1/0": 6.56, "0/−1": 7.51}}, "methods_agree_on": {"the_stablest_charge": false, "the_sign_from_its_crystal": true, "the_sign_from_the_free_atom": true}, "by_charge": {"−1": {"mean_from_its_crystal_eV": {"r²SCAN": 5.12, "r²SCAN+rVV10": 5.14, "PBEsol": 5.16}, "mean_from_the_free_atom_eV": {"r²SCAN": -0.28, "r²SCAN+rVV10": -0.65, "PBEsol": -1.51, "HSE06": 0.79, "DD-PBE0": 1.75}, "r²SCAN_lowest_sites": {"cell 1": {"from_its_crystal_eV": 5.22, "charge_correction_in_that_eV": 0.39, "film's_bonds_changed": {"broken": {"Si–O": 1}}, "neighbours_Å": "O 1.97, O 2.18, Si 2.19, O 2.67", "guest's_Bader_charge_e": -0.47, "cell's_moment_μB": 0, "highest_filled_level": {"over_the_film's_valence_edge_eV": 4.63, "share_on_the_guest": 0.75}, "lowest_empty_level": {"over_the_film's_valence_edge_eV": 6.96, "share_on_the_guest": 0.41}, "atoms_within_3.6_Å_of_the_guest_xyz": "O -0.89 -0.59 -1.65; O 0.63 1.49 1.47; Si 1.77 -1.20 0.46; Si 0.44 -0.50 -2.53; Si 0.14 2.61 0.35; O -1.39 2.28 -0.12; O -2.66 0.05 0.63; O 1.54 0.73 -2.57; O 2.41 -0.46 1.87; Si 2.07 1.08 2.16; O 1.10 2.89 -0.91; Si -2.81 1.62 0.24; O 3.13 -1.16 -0.52; O -1.64 -0.93 2.83; O 1.72 -2.81 0.84; O 1.15 -2.00 -2.52; Si 2.10 2.07 -1.90"}, "cell 2": {"from_its_crystal_eV": 5.02, "charge_correction_in_that_eV": 0.38, "film's_bonds_changed": {"broken": {"Si–O": 1}}, "neighbours_Å": "O 1.99, O 2.14, Si 2.19, Si 2.31", "guest's_Bader_charge_e": -0.61, "cell's_moment_μB": 0, "highest_filled_level": {"over_the_film's_valence_edge_eV": 4.62, "share_on_the_guest": 0.81}, "atoms_within_3.6_Å_of_the_guest_xyz": "O 0.47 0.11 1.93; O -0.39 -0.03 -2.10; Si 2.10 -0.35 -0.50; Si -1.63 -0.95 -1.32; O -2.42 -1.28 0.08; Si 0.34 1.63 2.36; O -0.48 2.98 -0.68; O 2.26 -0.29 -2.16; O 3.01 0.93 0.03; Si 0.90 -0.46 -3.01; O 1.07 2.78 1.42; O 2.84 -1.77 -0.10; O -1.46 -2.43 -2.01; O -2.84 -0.07 -2.03; O -1.26 2.07 2.53"}}}, "0": {"mean_from_its_crystal_eV": {"r²SCAN": 3.73, "r²SCAN+rVV10": 3.72, "PBEsol": 4.24}, "mean_from_the_free_atom_eV": {"r²SCAN": -1.68, "r²SCAN+rVV10": -2.07, "PBEsol": -2.44, "HSE06": -0.99, "DD-PBE0": -0.65}, "r²SCAN_lowest_sites": {"cell 1": {"from_its_crystal_eV": 3.63, "film's_bonds_changed": {"broken": {"Si–O": 1}}, "neighbours_Å": "O 1.98, Si 2.23, O 2.38, O 2.45, O 2.51", "guest's_Bader_charge_e": 0.12, "cell's_moment_μB": 1.0, "guest's_Hirshfeld_moment_μB": 0.91, "highest_filled_level": {"over_the_film's_valence_edge_eV": 2.75, "share_on_the_guest": 0.72}, "lowest_empty_level": {"over_the_film's_valence_edge_eV": 4.52, "share_on_the_guest": 0.79}, "atoms_within_3.6_Å_of_the_guest_xyz": "O -0.24 0.48 -1.90; Si 2.11 -0.70 0.16; O -2.26 0.71 0.20; O 0.99 2.10 0.81; O -1.12 -0.33 2.22; Si -2.60 -0.08 1.59; O 2.70 0.20 1.45; Si 0.87 0.22 -3.00; O 2.18 -2.27 0.57; O -1.05 3.02 -0.53; O -1.25 -3.05 0.28; Si -2.45 2.29 -0.20; Si 0.46 3.34 -0.12; Si 2.37 1.76 1.65; O 1.08 -1.26 3.00; O 3.37 -0.50 -0.90; O 1.42 -1.32 -2.96"}, "cell 2": {"from_its_crystal_eV": 3.83, "film's_bonds_changed": {"broken": {"Si–O": 1}}, "neighbours_Å": "O 1.96, O 2.13, Si 2.17, O 2.52", "guest's_Bader_charge_e": -0.03, "cell's_moment_μB": 1.0, "guest's_Hirshfeld_moment_μB": 0.9, "highest_filled_level": {"over_the_film's_valence_edge_eV": 2.69, "share_on_the_guest": 0.66}, "lowest_empty_level": {"over_the_film's_valence_edge_eV": 3.92, "share_on_the_guest": 0.82}, "atoms_within_3.6_Å_of_the_guest_xyz": "O 0.49 0.31 1.87; O -0.56 -0.04 -2.05; Si 2.07 -0.12 -0.64; O -2.36 -0.84 -0.23; Si -2.00 -0.81 -1.79; Si 0.24 1.85 2.20; O 2.05 -0.08 -2.29; O 2.93 1.19 -0.20; O 2.77 -1.57 -0.31; Si 0.71 -0.31 -3.13; O -0.61 3.11 -0.87; O 0.95 2.94 1.20; O -2.49 -0.57 2.25; O -1.38 2.20 2.26; Si -3.42 -0.48 0.95"}}}, "+1": {"mean_from_its_crystal_eV": {"r²SCAN": 3.4, "r²SCAN+rVV10": 3.34, "PBEsol": 4.44}, "mean_from_the_free_atom_eV": {"r²SCAN": -2.0, "r²SCAN+rVV10": -2.45, "PBEsol": -2.23, "HSE06": -1.74, "DD-PBE0": -2.09}, "r²SCAN_lowest_sites": {"cell 1": {"from_its_crystal_eV": 3.49, "charge_correction_in_that_eV": 0.36, "film's_bonds_changed": "none", "neighbours_Å": "O 2.34, O 2.35, O 2.39, O 2.49, O 2.50", "guest's_Bader_charge_e": 0.73, "cell's_moment_μB": 2.0, "guest's_Hirshfeld_moment_μB": 1.78, "highest_filled_level": {"over_the_film's_valence_edge_eV": 1.68, "share_on_the_guest": 0.89}, "lowest_empty_level": {"over_the_film's_valence_edge_eV": 3.61, "share_on_the_guest": 0.85}, "atoms_within_3.6_Å_of_the_guest_xyz": "O -0.89 1.60 1.46; O 2.19 0.86 0.03; O 0.96 -1.97 -0.96; O -1.98 -1.50 0.05; O 0.06 -2.02 1.47; Si -1.56 -1.80 1.59; O -0.49 -0.45 -3.00; Si 2.40 1.08 -1.62; Si 0.81 -2.98 0.36; O 1.12 1.41 -2.55; O -1.94 -0.56 2.54; Si -1.34 0.90 2.89; Si 2.12 -1.85 -2.11; Si -1.17 3.17 1.00; O 2.84 -0.40 -2.09; Si 3.42 0.31 1.00"}, "cell 2": {"from_its_crystal_eV": 3.32, "charge_correction_in_that_eV": 0.35, "film's_bonds_changed": "none", "neighbours_Å": "O 2.38, O 2.40, O 2.45, O 2.46, O 2.48, O 2.52", "guest's_Bader_charge_e": 0.74, "cell's_moment_μB": 2.0, "guest's_Hirshfeld_moment_μB": 1.78, "highest_filled_level": {"over_the_film's_valence_edge_eV": 1.83, "share_on_the_guest": 0.91}, "lowest_empty_level": {"over_the_film's_valence_edge_eV": 4.21, "share_on_the_guest": 0.85}, "atoms_within_3.6_Å_of_the_guest_xyz": "O -2.22 0.07 -0.84; O -0.21 0.04 2.39; O -1.55 -1.75 0.73; O 0.49 2.26 -0.86; O 0.60 0.14 -2.40; O 2.11 -0.42 1.33; Si 1.38 0.24 2.62; Si 1.13 1.70 -2.27; Si -2.84 -1.29 -0.17; O 3.21 -0.65 -0.97; Si 0.23 -1.26 -3.21; O -2.43 1.37 2.07; Si -2.90 1.39 -1.53; O -0.83 3.25 1.23; O 0.68 -2.58 -2.39; Si -1.47 0.70 3.20; Si 0.28 3.58 0.11"}}}, "+2": {"mean_from_its_crystal_eV": {"r²SCAN": 5.48, "r²SCAN+rVV10": 5.35, "PBEsol": 6.14}, "mean_from_the_free_atom_eV": {"r²SCAN": 0.07, "r²SCAN+rVV10": -0.44, "PBEsol": -0.54, "HSE06": 0.15, "DD-PBE0": -0.25}, "r²SCAN_lowest_sites": {"cell 1": {"from_its_crystal_eV": 5.69, "charge_correction_in_that_eV": 1.46, "film's_bonds_changed": "none", "neighbours_Å": "O 2.18, O 2.27, O 2.38, O 2.41, O 2.46, O 2.48, O 2.51", "guest's_Bader_charge_e": 1.28, "cell's_moment_μB": 3.0, "guest's_Hirshfeld_moment_μB": 2.45, "highest_filled_level": {"over_the_film's_valence_edge_eV": -1.14, "share_on_the_guest": 0.47}, "lowest_empty_level": {"over_the_film's_valence_edge_eV": 0.53, "share_on_the_guest": 0.82}, "atoms_within_3.6_Å_of_the_guest_xyz": "O -1.17 -0.48 -1.78; O 1.48 0.91 1.46; O 2.25 -0.72 -0.27; O 0.81 1.13 -1.98; O -0.52 -2.40 0.19; O -1.05 2.24 0.16; O -2.14 0.31 1.26; Si 2.62 -0.31 1.29; Si -0.25 0.32 -2.93; Si -1.82 1.89 1.57; O -0.66 1.84 2.71; O 1.21 -2.59 -1.75; Si 0.96 1.97 2.67; Si -2.81 -0.89 -1.85; Si -0.11 -3.30 -1.18; Si 1.89 2.40 -1.78; Si 2.63 -2.06 -1.21; O 2.32 -1.55 2.24; O 1.19 3.32 -0.65; Si -1.24 -2.98 1.59"}, "cell 2": {"from_its_crystal_eV": 5.27, "charge_correction_in_that_eV": 1.32, "film's_bonds_changed": {"broken": {"Si–O": 2}, "made": {"Si–O": 2}}, "neighbours_Å": "O 2.00, O 2.15, O 2.22, O 2.30, O 2.57, O 2.60", "guest's_Bader_charge_e": 1.13, "cell's_moment_μB": 1.0, "guest's_Hirshfeld_moment_μB": 0.9, "highest_filled_level": {"over_the_film's_valence_edge_eV": 0.25, "share_on_the_guest": 0.67}, "lowest_empty_level": {"over_the_film's_valence_edge_eV": 1.96, "share_on_the_guest": 0.64}, "atoms_within_3.6_Å_of_the_guest_xyz": "O 1.51 -0.75 -1.06; O 0.66 -1.51 1.37; O -0.57 1.30 -1.71; O -1.75 0.70 1.32; O -1.72 -1.01 -1.62; O 1.71 0.70 1.82; O 2.01 1.74 -1.39; Si -1.74 0.39 -2.47; O -0.19 -2.96 -0.72; Si 1.85 -0.85 2.30; Si 2.65 0.24 -1.59; Si 0.32 -3.05 0.80; Si 0.73 2.18 -2.27; Si -1.11 -2.52 -1.97; Si -2.80 -0.48 1.93; Si -1.78 2.30 1.84; O -1.29 3.22 0.63"}}}, "+3": {"mean_from_its_crystal_eV": {"r²SCAN": 9.41, "r²SCAN+rVV10": 9.2, "PBEsol": 9.33}, "mean_from_the_free_atom_eV": {"r²SCAN": 4.01, "r²SCAN+rVV10": 3.41, "PBEsol": 2.65, "HSE06": 4.06, "DD-PBE0": 3.91}, "r²SCAN_lowest_sites": {"cell 1": {"from_its_crystal_eV": 9.89, "charge_correction_in_that_eV": 3.36, "film's_bonds_changed": "none", "neighbours_Å": "O 2.04, O 2.04, O 2.05, O 2.13, O 2.17, O 2.17", "guest's_Bader_charge_e": 1.41, "cell's_moment_μB": 0, "lowest_empty_level": {"over_the_film's_valence_edge_eV": -0.71, "share_on_the_guest": 0.62}, "atoms_within_3.6_Å_of_the_guest_xyz": "O -1.92 0.48 -0.50; O -0.08 1.34 1.54; O -0.08 -1.05 -1.76; O 1.83 -1.06 0.25; O 0.56 1.41 -1.54; O -0.18 -1.61 1.44; Si 0.38 0.23 -2.72; Si 1.07 -2.49 0.71; O -1.90 -2.18 -0.35; O 2.50 1.27 1.05; Si -0.76 -2.59 -1.41; Si 1.46 1.60 2.24; Si -2.88 -0.95 -0.72; Si 3.15 0.01 0.29; Si -1.53 1.33 2.47; Si -2.53 2.05 -0.14; O 0.44 -3.25 -0.57; O -1.72 -0.20 2.91; Si -1.35 -1.75 2.68; O -2.70 1.84 1.47"}, "cell 2": {"from_its_crystal_eV": 8.94, "charge_correction_in_that_eV": 3.12, "film's_bonds_changed": {"broken": {"Si–O": 2}, "made": {"Si–O": 2}}, "neighbours_Å": "O 1.89, O 2.11, O 2.17, O 2.23, O 2.47, O 2.55", "guest's_Bader_charge_e": 1.47, "cell's_moment_μB": 2.0, "guest's_Hirshfeld_moment_μB": 1.47, "lowest_empty_level": {"over_the_film's_valence_edge_eV": -1.29, "share_on_the_guest": 0.62}, "atoms_within_3.6_Å_of_the_guest_xyz": "O 1.45 -0.68 -1.01; O 0.61 -1.50 1.36; O -0.58 1.30 -1.65; O -1.70 0.66 1.29; O -1.68 -0.97 -1.53; O 1.66 0.69 1.81; O 1.95 1.77 -1.33; O -0.21 -2.95 -0.68; Si -1.77 0.41 -2.44; Si 1.81 -0.85 2.33; Si 2.66 0.32 -1.57; Si 0.29 -3.08 0.84; Si 0.70 2.24 -2.24; Si -1.15 -2.53 -1.93; Si -2.80 -0.51 1.93; Si -1.78 2.30 1.85; O -1.27 3.22 0.65"}}}}, "run_times": ["the guest's starting places, by geometry alone, 2 runs: 19 s each on 4 vCPUs (Intel Xeon).", "relaxations with a learned potential, and not DFT, 20 runs (121 atoms): 5 to 31 s each on one shared H100.", "relaxations at each charge, in r²SCAN at the searches' cutoff, in our DFT code, 2 runs (121 atoms): 230 to 290 s each on one H100.", "single points in r²SCAN, then r²SCAN+rVV10, then PBEsol, with the search for lower states, in our DFT code, 12 runs (120 to 121 atoms): 51 to 352 s each on 8 vCPUs (AMD EPYC, AMD EPYC 9755).", "single points in HSE06, then DD-PBE0, with the search for lower states, in our DFT code, 2 runs (120 atoms): 13 to 21 s each on one H200.", "relaxations of the film with the guest taken out, in r²SCAN at the searches' cutoff, in our DFT code, 2 runs (120 atoms): 223 to 253 s each on 4 vCPUs (AMD EPYC 9755).", "single points in HSE06, then DD-PBE0, with the search for lower states, in our DFT code, 10 runs (121 atoms): 30 to 44 s each on one H100.", "relaxations at each charge, in r²SCAN at the searches' cutoff, in our DFT code, 5 runs (121 atoms): 382 to 1,148 s each on 4 vCPUs (AMD EPYC 9755).", "single points in r²SCAN, with the search for lower states, in our DFT code (120 atoms): 78 s on 8 vCPUs (AMD EPYC 9755).", "the free atom in r²SCAN, in our DFT code (1 atoms): 34 s on 8 vCPUs (AMD EPYC).", "the free atom in r²SCAN+rVV10, in our DFT code (1 atoms): 91 s on 8 vCPUs (Intel Xeon).", "the free atom in PBEsol, in our DFT code (1 atoms): 21 s on 8 vCPUs (AMD EPYC).", "the free atom in HSE06, in our DFT code (1 atoms): 59 s on 8 vCPUs (Intel Xeon).", "the free atom in DD-PBE0, in our DFT code (1 atoms): 162 s on 8 vCPUs (AMD EPYC).", "the guest's own crystal, relaxed in r²SCAN, in our DFT code (1 atoms): 12 s on 8 vCPUs (AMD EPYC).", "the guest's own crystal, relaxed in r²SCAN+rVV10, in our DFT code (1 atoms): 25 s on 8 vCPUs (Intel Xeon).", "the guest's own crystal, relaxed in PBEsol, in our DFT code (1 atoms): 13 s on 8 vCPUs (AMD EPYC)."]}